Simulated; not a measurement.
{"formula": "Sn2O(C4O4)·H2O", "space_group": "C2/m", "property": "refractive index and optical absorption", "method": {"name": "r²SCAN+rVV10 by independent particles, moved to HSE06's gap, without excitons, local fields, phonons or spin–orbit coupling", "program": "dft", "known_error": "In our tests on 54 crystals with direct gaps over 1.2 eV, it missed the refractive index measured below the gap by 3% on average, while Abbe numbers were about a quarter too high, and absorption near the edge was often only half the measured."}, "notes": ["Local fields would lower the index and the absorption most for light polarised perpendicular to its layers. In our tests on four layered semiconductors, that index less the one within the layers was 0.2 to 0.6 too high, so a large birefringence may be half the real one, and a small one many times too small or of the wrong sign.", "The onsets share the error of HSE06's gap. In our tests on 150 semiconductors to which it gave 1 to 4 eV, HSE06 missed the measured gap by 0.3 eV on average, and was up to about 1 eV too narrow in ionic ones.", "Coordinates of k are in the reciprocal axes of the conventional cell.", "The remaining notes are on the crystal's structure and ground state.", "The gap in r²SCAN+rVV10 is typically 20 to 30% too narrow, by our tests."], "values": {"refractive_index_at_long_wavelengths": 2.06, "electronic_permittivity": 4.24, "refractive_index_at_589_nm": 2.16, "refractive_index_at_589_nm_by_polarisation": {"along a": 1.89, "perpendicular to the ab plane": 2.25, "along b": 2.32}, "birefringence_at_long_wavelengths": 0.356, "birefringence_at_589_nm": 0.424, "abbe_number": 13, "onset_of_direct_absorption_at_1_per_μm_eV": 3.25, "onset_above_band_gap_eV": 0.12, "onset_of_direct_absorption_at_10_per_μm_eV": 3.79, "direct_absorption_at_589_nm_per_μm": 0, "efficiency_of_an_ideal_solar_cell_0.5_μm_thick_by_direct_absorption_percent": 2.4}, "structure": {"cell": {"a": 12.431, "b": 7.805, "c": 8.211, "beta": 120.61}, "sites": [["Sn", "4g", 0, 0.2129, 0], ["Sn", "4i", 0.3091, 0, 0.1587], ["H", "8j", 0.1193, 0.3966, 0.46], ["C", "8j", 0.1163, 0.0936, 0.4726], ["C", "8j", 0.1834, 0.0935, 0.6798], ["O", "4i", 0.1179, 0, 0.0463], ["O", "4i", 0.3448, 0, 0.4594], ["O", "8j", 0.0755, 0.2088, 0.3491], ["O", "8j", 0.2264, 0.2039, 0.8085]], "relaxed_in": "r²SCAN+rVV10", "starting_structure": "a measured one from the Crystallography Open Database"}, "ground_state": {"method": "r²SCAN+rVV10", "program": "dft", "energy_above_hull_meV_per_atom": 324, "magnetic_order": "none"}, "notes_on_the_results": {"notes": ["Every transition is moved up by 0.84 eV, which makes the least direct gap 3.23 eV, as in HSE06. The band gap in HSE06 is 3.13 eV, and without phonons nothing is absorbed between the two.", "The transition across r²SCAN+rVV10's least direct gap, at a point near k = (0.33, 0, 0.11), is weak: its Kane energy 2|p|²/m is 0.45 eV, as a mean over polarisations. The first transition at that point whose mean Kane energy is 1 eV or more lies 1.31 eV higher.", "Some polarisation reaches 1 per μm at 3.23 eV, and at 3.58 eV all of them do, a spread of 0.35 eV. The first polarisation lies along b and the last at 27° from a, 90° apart.", "Up to 10 eV, the mean ε₂, smoothed by 0.1 eV, has peaks of 9.7 at 4.8 eV and 4.8 at 8.2 eV.", "Sunlight (AM1.5G) offers 1.2 mA/cm² above the band gap of 3.13 eV, of which a film 500 nm thick on a mirror, with no reflection at its front, absorbs 0.9 by direct transitions. With only the radiative loss of a perfect absorber with that gap, a film's efficiency would be 2.4%."]}, "run_times": {"this_property": ["HSE06 single point with band energies (28 atoms, 3×3×3 k-mesh, bands at 10 k-points): 34 s on 16 vCPUs (AMD EPYC).", "r²SCAN+rVV10 single point with independent-particle optics (28 atoms, 60 k-points, 159 bands, k·p interpolation between the k-points): 23 s on 16 vCPUs (AMD EPYC).", "r²SCAN+rVV10 single point with independent-particle optics (28 atoms, 60 k-points, 1 k-point for the optics, 39 empty bands): 17 s on 16 vCPUs (AMD EPYC).", "Together these used 20 vCPU-minutes."]}}